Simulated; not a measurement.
{"formula": "HoTiSi", "space_group": "P4/nmm", "property": "Raman spectrum", "method": {"name": "harmonic modes at Γ, from force constants by displacements in r²SCAN", "program": "Our DFT code, with our own scripts for the modes and their symmetries", "known_error": "In our tests on 8 metals, half of 23 measured Raman lines were met within 2.1%, but three were 13 to 15% off."}, "notes": ["Only a few kinds of bond are examined in naming a mode's motion, so it may also stretch others.", "The lines' areas aren't calculated.", "Scattering by magnons is left out.", "The k-points can move a metal's low modes far: in our tests a denser mesh raised one by half in one metal, and made a large imaginary one real in another.", "Our tests of these vibrations against measurement had no crystal with a partly filled 4f shell in the core.", "The remaining notes are on the crystal's structure and ground state.", "Ho is calculated as trivalent, with its 4f electrons held in the core, so their moment and levels are left out. Its PAW file is pslibrary's, regenerated with an added f projector that was set by agreement with VASP.", "r²SCAN can give a metal moments that are too large, or that the real one lacks, and can choose the wrong order."], "caution": "Some of these results are doubtful; see the notes after them.", "values": {"lines_allowed_by_symmetry": 6, "strongest_line_cm-1": null, "strongest_line_percent_of_area": null, "strongest_line_efficiency_1e-9_per_cm_per_sr": null, "total_efficiency_1e-9_per_cm_per_sr": null, "lines": [{"frequency_cm-1": 98, "symmetry": "Eg", "kinetic_energy_and_motion": "Ho 95%"}, {"frequency_cm-1": 110, "symmetry": "A1g", "kinetic_energy_and_motion": "Ho 100%"}, {"frequency_cm-1": 233, "symmetry": "B1g", "kinetic_energy_and_motion": "Ti 100%; stretches Ti–Si"}, {"frequency_cm-1": 234, "symmetry": "Eg", "kinetic_energy_and_motion": "Ti 52%, Si 44%"}, {"frequency_cm-1": 276, "symmetry": "A1g", "kinetic_energy_and_motion": "Si 100%; stretches Ti–Si"}, {"frequency_cm-1": 291, "symmetry": "Eg", "kinetic_energy_and_motion": "Si 51%, Ti 48%; stretches Ti–Si"}], "optical_modes_by_where_symmetry_allows_them": {"Raman": "2A1g + B1g + 3Eg", "infrared": "2A2u + 2Eu"}}, "structure": {"origin_choice": 2, "cell": {"a": 4.002, "c": 7.605}, "sites": [["Ho", "2c", 0.25, 0.25, 0.3483], ["Ti", "2a", 0.75, 0.25, 0], ["Si", "2c", 0.25, 0.25, 0.7608]], "relaxed_in": "r²SCAN", "starting_structure": "a calculated one from the Materials Project"}, "ground_state": {"method": "r²SCAN", "program": "our DFT code", "energy_above_hull_meV_per_atom": 0, "magnetic_order_without_4f_moments": "ferromagnetic"}, "notes_on_the_results": {"notes": ["In r²SCAN the crystal has no gap, so any laser would be in resonance.", "A separate calculation of its harmonic spectrum, by frozen waves, found no imaginary mode at its own wavevectors."]}, "run_times": {"this_property": ["Our DFT code, r²SCAN finite-difference Γ-point phonons with their ground state (6 atoms, 720 k-points, spin-polarised): 2.3 min on 16 vCPUs (Intel Xeon)."]}}